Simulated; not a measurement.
{"formula": "Mg8Pt4B", "space_group": "Fd-3m", "property": "plasma frequency and Fermi velocity", "method": {"name": "r²SCAN", "program": "The DFT code and BoltzTraP2 26.3.1", "known_error": "In our tests on 28 metals, its plasma frequencies missed the measured ones by 13% in the median and were mostly too high, most of all in the magnets Fe and FeSn, at 1.7 and 2.6 times the measured."}, "notes": ["BoltzTraP2 interpolated the bands from 56 irreducible k-points. The sums over the Fermi surface are at 300 K, without spin–orbit coupling. The plasma frequency is Drude's, unscreened. All electrons are taken to have one mean free path λ, which isn't calculated. Correlations that make electrons heavier are left out."], "structure": {"origin_choice": 2, "cell": {"a": 12.243}, "sites": [["Mg", "16c", 0, 0, 0], ["Mg", "48f", 0.4245, 0.125, 0.125], ["Pt", "32e", 0.2244, 0.2244, 0.2244], ["B", "8a", 0.125, 0.125, 0.125]], "relaxed_in": "r²SCAN", "starting_structure": "a calculated one from the Materials Project"}, "values": {"plasma_frequency_eV": 3.13, "rms_fermi_velocity_1e5_m_per_s": 5.57, "resistivity_times_mean_free_path_1e-16_ohm_m2": 29.2}, "ground_state": {"method": "r²SCAN", "program": "dft", "energy_above_hull_meV_per_atom": 0, "magnetic_order": "none"}, "notes_on_the_results": {"notes": ["On their own k-mesh, these sums have 0.21 states per eV and atom at the Fermi level."]}, "run_times": {"this_property": ["r²SCAN single point with band energies, 5 runs (26 atoms, 5×5×5 k-mesh): from 10 s (bands at 16 k-points) to 53 s (bands at 320 k-points) on 16 vCPUs, summing to 2.4 min.", "BoltzTraP2, band interpolation and Boltzmann transport, 3 runs (26 atoms): from 4 s (8 bands, 56 irreducible k-points) to 6 s (9 bands, 29 irreducible k-points) on 4 vCPUs (AMD EPYC), summing to 15 s.", "Together these used 40 vCPU-minutes."]}}